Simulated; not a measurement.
{"material": "amorphous Al₀.₉Si₀.₁O₁.₅₅ on Si", "family": "amorphous insulators on silicon, germanium and other cubic channels", "design": {"channel": "Si", "host": "Al", "guest": "Si", "share": 0.1, "nitrogen": 0}, "what": "one periodic stack of amorphous Al₀.₉Si₀.₁O₁.₅₅ and Si(001), with two interfaces", "formula": "Al48O98Si93", "method": "A stack is periodic, with two abrupt interfaces on Si(001), and has no native oxide, interlayer, hydrogen or fixed charge. The insulator has just enough extra anions to take the electrons of the faces' cut bonds. The insulator was melted and quenched between the faces by the learned potential PET-MAD, with every mass set to 25 u, under restraints that keep the channel whole, its back bonds free of anions, the anions apart and the film unpolarised. Then r²SCAN relaxed it for up to about eight steps at one k-point, with the channel's inner planes held, and lined up the two sides by the potentials at their atoms. The insulator's edges are medians over 6 cells of the glass alone, which PET-MAD quenched and r²SCAN relaxed. They are from PBE0 with 1/ε∞ of exact exchange, in one snapshot of PET-MAD's zero-point and 300 K vibrations. The channel's edges are HSE06's at r²SCAN's lattice, with the valence edge raised as spin–orbit coupling raises r²SCAN's. The code is our DFT code, but for the channel's lattice and spin–orbit shift and the glass's ε∞, which are VASP's.", "check_against_measurements": {"summary": "This method failed its check, against internal photoemission from one group on 12 channels and photoemission from seven groups on silicon. Between channels, a change in the insulator's conduction edge over the channel's valence edge was 0.68 eV off (root mean square), where 0.5 was allowed and predicting no change gives 0.70. A change of insulator was 0.69 eV off for electrons, against 0.64, and 0.87 for holes, against 0.92. Without silica, both were about twice as far off as predicting no change. Against internal photoemission, the conduction edges of insulators other than silica lay 0.5 eV too low on silicon, on average, and 0.5 eV too high on germanium. Barriers for holes were 0.7 eV too high on average, and Al₂O₃'s and HfO₂'s on silicon 0.9 to 2.3 eV too high. Nine of the alloy channels weren't compared, SiGe among them. The channel's gap, which the barrier for electrons subtracts, is unchecked, as are the density, the permittivity and the bonds.", "properties": {}}, "caveats": ["The potential feels no long-range field, and it sets where the ions near the interface end up, and so the interface's dipole. Melting eight pairs again in r²SCAN moved their mean barriers by up to 0.7 eV, and the standard errors leave that out.", "A stack has a gap if r²SCAN gives it over 0.3 eV at its one k-point. The others are averaged in, and the mean is unsound if they are the majority.", "By our own rule, a cell is partly crystallised if its cations' strongest Bragg peak is over half a perfect crystal's. Glassy ones have 0.15 to 0.4 of it, and some lie between.", "The hybrid's gaps of these glasses can miss those of real films by about 2 eV either way. Silica's is 9.9 eV against a measured 8.9 (Afanas'ev and Stesmans, 2000)."], "why_null": "On silicon, melts by this potential put the conduction edges of Al₂O₃, AlN and ZrO₂ 0.9 to 1.7 eV below those from internal photoemission, so such melts' barriers are left null where the cations are mostly Al or mostly Zr.", "against_photoemission": "This very pair wasn't compared. In the check's Al₂O₃ on Si, the insulator's conduction edge over the channel's valence edge is 1.37 eV below the median of 4 series of measurements (whose values span 0.6 eV), and the barrier for holes is 1.87 eV above the median of 6 series of measurements (whose values span 1.0 eV). This design may miss by another amount.", "this_stack": {"electron_barrier_ev": null, "hole_barrier_ev": null, "r2scan_gap_at_one_k_point_ev": 1.004}, "mean_of_all_stacks": {"electron_barrier_ev": null, "hole_barrier_ev": null, "percent_with_a_gap": 100.0}, "partly_crystallised": false, "strongest_bragg_peak_of_the_cations": 0.232, "mean_atom_of_the_channel_faces": {"bonds_to_insulator_anions": 2.0, "bonds_to_insulator_cations": 0.0, "bonds_along_the_face": 0.0, "share_with_under_four_bonds": 0.0}, "largest_force_left_ev_angstrom": 0.389, "quench_ps": 13.8, "structure_from_learned_potential": {"lattice_angstrom": [[10.88, 0.0, 0.0], [0.0, 10.88, 0.0], [0.0, 0.0, 31.65]], "sites_fractional": [["Si", 0.979, 0.9809, 0.4336], ["Si", 0.2745, 0.2708, 0.431], ["Si", 0.0213, 0.5302, 0.4264], ["Si", 0.2383, 0.7255, 0.4281], ["Si", 0.5168, 0.0213, 0.4312], ["Si", 0.7329, 0.2153, 0.4292], ["Si", 0.4802, 0.4768, 0.4315], ["Si", 0.7762, 0.7709, 0.4324], ["Si", 0.1251, 0.3736, 0.3886], ["Si", 0.3789, 0.1288, 0.3869], ["Si", 0.1274, 0.8774, 0.3897], ["Si", 0.3789, 0.6185, 0.386], ["Si", 0.628, 0.3711, 0.3896], ["Si", 0.8751, 0.1151, 0.3861], ["Si", 0.6252, 0.8738, 0.3902], ["Si", 0.8758, 0.6321, 0.3853], ["Si", 0.9996, 0.2485, 0.3453], ["Si", 0.2505, 0.0019, 0.3453], ["Si", 0.0034, 0.7559, 0.3436], ["Si", 0.2487, 0.4973, 0.3437], ["Si", 0.5031, 0.2524, 0.3438], ["Si", 0.7473, 0.9948, 0.3437], ["Si", 0.5022, 0.7498, 0.3452], ["Si", 0.7492, 0.5, 0.3453], ["Si", 0.125, 0.125, 0.3008], ["Si", 0.375, 0.375, 0.3008], ["Si", 0.125, 0.625, 0.3008], ["Si", 0.375, 0.875, 0.3008], ["Si", 0.625, 0.125, 0.3008], ["Si", 0.875, 0.375, 0.3008], ["Si", 0.625, 0.625, 0.3008], ["Si", 0.875, 0.875, 0.3008], ["Si", 0.0, 0.0, 0.2578], ["Si", 0.25, 0.25, 0.2578], ["Si", 0.0, 0.5, 0.2578], ["Si", 0.25, 0.75, 0.2578], ["Si", 0.5, 0.0, 0.2578], ["Si", 0.75, 0.25, 0.2578], ["Si", 0.5, 0.5, 0.2578], ["Si", 0.75, 0.75, 0.2578], ["Si", 0.125, 0.375, 0.2148], ["Si", 0.375, 0.125, 0.2148], ["Si", 0.125, 0.875, 0.2148], ["Si", 0.375, 0.625, 0.2148], ["Si", 0.625, 0.375, 0.2148], ["Si", 0.875, 0.125, 0.2148], ["Si", 0.625, 0.875, 0.2148], ["Si", 0.875, 0.625, 0.2148], ["Si", 0.0, 0.25, 0.1719], ["Si", 0.25, 0.0, 0.1719], ["Si", 0.0, 0.75, 0.1719], ["Si", 0.25, 0.5, 0.1719], ["Si", 0.5, 0.25, 0.1719], ["Si", 0.75, 0.0, 0.1719], ["Si", 0.5, 0.75, 0.1719], ["Si", 0.75, 0.5, 0.1719], ["Si", 0.125, 0.125, 0.1289], ["Si", 0.375, 0.375, 0.1289], ["Si", 0.125, 0.625, 0.1289], ["Si", 0.375, 0.875, 0.1289], ["Si", 0.625, 0.125, 0.1289], ["Si", 0.875, 0.375, 0.1289], ["Si", 0.625, 0.625, 0.1289], ["Si", 0.875, 0.875, 0.1289], ["Si", 0.003, 0.0011, 0.0865], ["Si", 0.2513, 0.2517, 0.0831], ["Si", 0.9994, 0.5008, 0.0848], ["Si", 0.2539, 0.7471, 0.0855], ["Si", 0.5027, 0.002, 0.0864], ["Si", 0.7502, 0.2507, 0.0886], ["Si", 0.4928, 0.5066, 0.0843], ["Si", 0.7442, 0.7557, 0.085], ["Si", 0.128, 0.3798, 0.0389], ["Si", 0.3865, 0.1274, 0.0421], ["Si", 0.1369, 0.8829, 0.0452], ["Si", 0.3682, 0.6265, 0.036], ["Si", 0.6257, 0.3778, 0.0479], ["Si", 0.8788, 0.1306, 0.0464], ["Si", 0.629, 0.8896, 0.0402], ["Si", 0.8683, 0.63, 0.0438], ["Si", 0.9775, 0.2711, 0.0018], ["Si", 0.2795, 0.9868, 0.9998], ["Si", 0.0096, 0.7524, 0.0078], ["Si", 0.2024, 0.5341, 0.9902], ["Si", 0.5297, 0.2427, 0.002], ["Si", 0.743, 0.0414, 0.9986], ["Si", 0.4862, 0.7781, 0.0001], ["Si", 0.764, 0.4767, 0.0035], ["O", 0.4512, 0.97, 0.4729], ["O", 0.6381, 0.1455, 0.988], ["O", 0.5667, 0.4352, 0.681], ["Al", 0.3035, 0.5909, 0.7039], ["Al", 0.4512, 0.6895, 0.781], ["O", 0.0007, 0.038, 0.903], ["Al", 0.149, 0.0866, 0.8183], ["O", 0.2227, 0.066, 0.9615], ["O", 0.9991, 0.0089, 0.6265], ["O", 0.7225, 0.4005, 0.6153], ["Al", 0.1165, 0.549, 0.8934], ["Al", 0.8429, 0.294, 0.6073], ["Al", 0.4988, 0.6986, 0.5815], ["O", 0.2723, 0.7295, 0.6796], ["Si", 0.2313, 0.7764, 0.6328], ["O", 0.688, 0.9383, 0.6874], ["Al", 0.4819, 0.3745, 0.9119], ["O", 0.117, 0.402, 0.8614], ["O", 0.0038, 0.7971, 0.8861], ["O", 0.8172, 0.0288, 0.953], ["O", 0.6026, 0.7202, 0.7885], ["O", 0.224, 0.2086, 0.4738], ["O", 0.7806, 0.8481, 0.9001], ["O", 0.4388, 0.8224, 0.5479], ["Al", 0.4071, 0.8906, 0.9142], ["O", 0.1843, 0.1709, 0.6538], ["O", 0.5047, 0.2893, 0.623], ["O", 0.8232, 0.7476, 0.8214], ["O", 0.668, 0.9308, 0.5335], ["O", 0.9562, 0.5042, 0.4705], ["O", 0.9593, 0.5636, 0.8757], ["O", 0.8718, 0.3357, 0.8941], ["O", 0.1583, 0.1596, 0.5571], ["O", 0.256, 0.918, 0.6183], ["O", 0.5189, 0.0643, 0.7561], ["O", 0.9522, 0.8284, 0.9699], ["Al", 0.2212, 0.3202, 0.6789], ["O", 0.4685, 0.3368, 0.7611], ["Al", 0.8931, 0.1672, 0.7752], ["O", 0.3771, 0.8762, 0.9746], ["O", 0.9679, 0.4752, 0.7803], ["O", 0.2476, 0.9186, 0.8951], ["Si", 0.7036, 0.8146, 0.8051], ["O", 0.8669, 0.0833, 0.7279], ["O", 0.1071, 0.6489, 0.9916], ["O", 0.2488, 0.9817, 0.7196], ["O", 0.2976, 0.3177, 0.8118], ["Al", 0.0221, 0.1555, 0.6412], ["Al", 0.6098, 0.5665, 0.7153], ["O", 0.2146, 0.6646, 0.8697], ["Al", 0.109, 0.3191, 0.5678], ["O", 0.4582, 0.754, 0.8868], ["O", 0.8095, 0.2486, 0.4711], ["O", 0.3532, 0.2398, 0.6995], ["O", 0.7506, 0.1241, 0.885], ["Al", 0.3191, 0.5109, 0.6094], ["Al", 0.7476, 0.4465, 0.9055], ["O", 0.9764, 0.3861, 0.5397], ["Al", 0.947, 0.4149, 0.8493], ["O", 0.2399, 0.9677, 0.5244], ["Si", 0.5802, 0.417, 0.6275], ["O", 0.3752, 0.3759, 0.4452], ["Al", 0.424, 0.191, 0.7902], ["Al", 0.5021, 0.3021, 0.7071], ["O", 0.8001, 0.384, 0.8212], ["O", 0.7053, 0.4895, 0.9565], ["Al", 0.9165, 0.5385, 0.5216], ["Al", 0.6879, 0.8019, 0.6526], ["O", 0.0774, 0.7637, 0.6313], ["O", 0.8762, 0.876, 0.4477], ["O", 0.7228, 0.6076, 0.8886], ["Al", 0.6751, 0.9741, 0.8909], ["Si", 0.8244, 0.431, 0.772], ["Al", 0.6892, 0.2386, 0.8482], ["Al", 0.1559, 0.0953, 0.503], ["O", 0.3511, 0.8061, 0.783], ["O", 0.492, 0.5256, 0.6048], ["O", 0.8927, 0.6794, 0.5435], ["O", 0.0269, 0.0424, 0.4772], ["O", 0.7295, 0.9211, 0.7689], ["Al", 0.0698, 0.4801, 0.7342], ["O", 0.8426, 0.3038, 0.7437], ["O", 0.6503, 0.6788, 0.6826], ["Al", 0.6326, 0.0466, 0.7974], ["Al", 0.9187, 0.9045, 0.9238], ["O", 0.7183, 0.5082, 0.7506], ["O", 0.857, 0.2025, 0.6535], ["O", 0.6236, 0.1211, 0.445], ["Al", 0.3591, 0.874, 0.5025], ["Al", 0.7914, 0.2076, 0.7018], ["O", 0.0262, 0.1725, 0.8023], ["O", 0.7343, 0.7142, 0.4794], ["Al", 0.9541, 0.8673, 0.6089], ["O", 0.0257, 0.5882, 0.698], ["O", 0.6342, 0.6717, 0.5498], ["Al", 0.3541, 0.4467, 0.7808], ["O", 0.5321, 0.984, 0.9137], ["Al", 0.7702, 0.7869, 0.5351], ["O", 0.8479, 0.7804, 0.6404], ["Al", 0.8356, 0.3167, 0.5177], ["Al", 0.8578, 0.7097, 0.8734], ["Al", 0.5815, 0.6556, 0.9139], ["O", 0.1877, 0.1633, 0.8681], ["O", 0.5687, 0.7235, 0.9625], ["O", 0.6298, 0.1975, 0.6997], ["O", 0.0093, 0.2937, 0.6112], ["O", 0.2326, 0.5134, 0.7486], ["Al", 0.1482, 0.8222, 0.862], ["O", 0.2955, 0.7608, 0.473], ["Si", 0.2365, 0.3061, 0.8592], ["Al", 0.7637, 0.0402, 0.562], ["O", 0.4782, 0.3161, 0.9621], ["Al", 0.2605, 0.0277, 0.5761], ["O", 0.3139, 0.6759, 0.6025], ["O", 0.1938, 0.5063, 0.9395], ["O", 0.5725, 0.8179, 0.6128], ["O", 0.2929, 0.469, 0.6643], ["Al", 0.2708, 0.9344, 0.7708], ["O", 0.7633, 0.4643, 0.5196], ["O", 0.341, 0.3346, 0.8913], ["O", 0.639, 0.9235, 0.8364], ["O", 0.5372, 0.5338, 0.4744], ["O", 0.4549, 0.0539, 0.664], ["O", 0.1471, 0.9218, 0.8156], ["O", 0.4012, 0.567, 0.8167], ["O", 0.298, 0.0858, 0.7944], ["O", 0.4502, 0.5908, 0.7343], ["Al", 0.8212, 0.9277, 0.7228], ["O", 0.0939, 0.3394, 0.7096], ["O", 0.6438, 0.0564, 0.6004], ["O", 0.9965, 0.2158, 0.9551], ["O", 0.421, 0.06, 0.5779], ["Al", 0.3755, 0.6237, 0.8689], ["O", 0.7579, 0.15, 0.8035], ["O", 0.8768, 0.3811, 0.9958], ["Al", 0.6584, 0.5812, 0.5042], ["Al", 0.8856, 0.1629, 0.9177], ["O", 0.9353, 0.8259, 0.7173], ["O", 0.5455, 0.1701, 0.8274], ["Al", 0.5693, 0.0404, 0.7033], ["O", 0.1309, 0.6261, 0.4381], ["O", 0.8658, 0.9106, 0.5647], ["Al", 0.5103, 0.132, 0.6166], ["Al", 0.1602, 0.0565, 0.9122], ["O", 0.6256, 0.3512, 0.885], ["O", 0.4692, 0.5365, 0.9048], ["Al", 0.2983, 0.082, 0.6827], ["Al", 0.9711, 0.7235, 0.678], ["O", 0.2291, 0.4148, 0.5807], ["Al", 0.5423, 0.9349, 0.5705], ["O", 0.8109, 0.2031, 0.5596]]}, "structure_after_r2scan": {"lattice_angstrom": [[10.88, 0.0, 0.0], [0.0, 10.88, 0.0], [0.0, 0.0, 31.65]], "sites_fractional": [["Si", 0.9784, 0.9753, 0.4316], ["Si", 0.2724, 0.2659, 0.4289], ["Si", 0.0219, 0.5308, 0.424], ["Si", 0.2373, 0.7253, 0.428], ["Si", 0.515, 0.0183, 0.4314], ["Si", 0.7317, 0.2121, 0.4284], ["Si", 0.4767, 0.4716, 0.4294], ["Si", 0.7749, 0.7688, 0.429], ["Si", 0.1239, 0.3715, 0.3881], ["Si", 0.3783, 0.1248, 0.3865], ["Si", 0.1276, 0.8748, 0.3891], ["Si", 0.3776, 0.6182, 0.3861], ["Si", 0.6281, 0.3687, 0.3894], ["Si", 0.8751, 0.1137, 0.386], ["Si", 0.6224, 0.8726, 0.3895], ["Si", 0.8764, 0.6307, 0.3833], ["Si", 0.9985, 0.2474, 0.3446], ["Si", 0.2497, 0.0005, 0.3447], ["Si", 0.0036, 0.756, 0.3426], ["Si", 0.2479, 0.4966, 0.3435], ["Si", 0.5022, 0.2505, 0.3435], ["Si", 0.7465, 0.9943, 0.3434], ["Si", 0.5005, 0.7482, 0.3446], ["Si", 0.7479, 0.4982, 0.3445], ["Si", 0.125, 0.125, 0.3008], ["Si", 0.375, 0.375, 0.3008], ["Si", 0.125, 0.625, 0.3008], ["Si", 0.375, 0.875, 0.3008], ["Si", 0.625, 0.125, 0.3008], ["Si", 0.875, 0.375, 0.3008], ["Si", 0.625, 0.625, 0.3008], ["Si", 0.875, 0.875, 0.3008], ["Si", 0.0, 0.0, 0.2578], ["Si", 0.25, 0.25, 0.2578], ["Si", 0.0, 0.5, 0.2578], ["Si", 0.25, 0.75, 0.2578], ["Si", 0.5, 0.0, 0.2578], ["Si", 0.75, 0.25, 0.2578], ["Si", 0.5, 0.5, 0.2578], ["Si", 0.75, 0.75, 0.2578], ["Si", 0.125, 0.375, 0.2148], ["Si", 0.375, 0.125, 0.2148], ["Si", 0.125, 0.875, 0.2148], ["Si", 0.375, 0.625, 0.2148], ["Si", 0.625, 0.375, 0.2148], ["Si", 0.875, 0.125, 0.2148], ["Si", 0.625, 0.875, 0.2148], ["Si", 0.875, 0.625, 0.2148], ["Si", 0.0, 0.25, 0.1719], ["Si", 0.25, 0.0, 0.1719], ["Si", 0.0, 0.75, 0.1719], ["Si", 0.25, 0.5, 0.1719], ["Si", 0.5, 0.25, 0.1719], ["Si", 0.75, 0.0, 0.1719], ["Si", 0.5, 0.75, 0.1719], ["Si", 0.75, 0.5, 0.1719], ["Si", 0.125, 0.125, 0.1289], ["Si", 0.375, 0.375, 0.1289], ["Si", 0.125, 0.625, 0.1289], ["Si", 0.375, 0.875, 0.1289], ["Si", 0.625, 0.125, 0.1289], ["Si", 0.875, 0.375, 0.1289], ["Si", 0.625, 0.625, 0.1289], ["Si", 0.875, 0.875, 0.1289], ["Si", 0.0011, 0.0013, 0.0865], ["Si", 0.2499, 0.25, 0.0832], ["Si", 0.9975, 0.4993, 0.0846], ["Si", 0.2522, 0.7473, 0.0859], ["Si", 0.5011, 0.0009, 0.0863], ["Si", 0.7493, 0.2505, 0.0889], ["Si", 0.4927, 0.5051, 0.0848], ["Si", 0.7442, 0.7538, 0.0847], ["Si", 0.1227, 0.3741, 0.0384], ["Si", 0.3796, 0.1209, 0.0416], ["Si", 0.1293, 0.8768, 0.0452], ["Si", 0.3645, 0.6226, 0.037], ["Si", 0.6197, 0.3716, 0.0479], ["Si", 0.8743, 0.1289, 0.046], ["Si", 0.6225, 0.8835, 0.0397], ["Si", 0.8632, 0.6238, 0.0426], ["Si", 0.9698, 0.2681, 0.0001], ["Si", 0.2693, 0.9797, 1.0], ["Si", 0.0077, 0.7422, 0.0071], ["Si", 0.2023, 0.5283, 0.9925], ["Si", 0.5221, 0.2355, 0.0021], ["Si", 0.7335, 0.0373, 0.0008], ["Si", 0.4769, 0.7724, 0.9997], ["Si", 0.7563, 0.4688, 0.0033], ["O", 0.4535, 0.9697, 0.4747], ["O", 0.6337, 0.1433, 0.9858], ["O", 0.5607, 0.431, 0.6795], ["Al", 0.3072, 0.5798, 0.6994], ["Al", 0.4363, 0.6743, 0.7786], ["O", 0.982, 0.0252, 0.9025], ["Al", 0.1354, 0.0706, 0.8174], ["O", 0.2112, 0.0556, 0.9608], ["O", 0.0004, 0.0369, 0.6474], ["O", 0.7131, 0.4096, 0.6129], ["Al", 0.1065, 0.54, 0.9007], ["Al", 0.8332, 0.3002, 0.6083], ["Al", 0.5134, 0.6963, 0.5787], ["O", 0.2737, 0.7229, 0.6781], ["Si", 0.2227, 0.7759, 0.6335], ["O", 0.678, 0.931, 0.6897], ["Al", 0.457, 0.363, 0.9126], ["O", 0.0966, 0.3884, 0.8692], ["O", 0.9852, 0.7869, 0.8842], ["O", 0.8093, 0.0138, 0.9559], ["O", 0.5863, 0.7046, 0.7902], ["O", 0.2226, 0.1999, 0.471], ["O", 0.7644, 0.8282, 0.9035], ["O", 0.4445, 0.8186, 0.5478], ["Al", 0.3853, 0.875, 0.9143], ["O", 0.2188, 0.1587, 0.6368], ["O", 0.498, 0.2925, 0.6174], ["O", 0.8083, 0.7255, 0.8239], ["O", 0.6835, 0.9225, 0.5368], ["O", 0.9477, 0.506, 0.4666], ["O", 0.9455, 0.5515, 0.8873], ["O", 0.8385, 0.316, 0.8957], ["O", 0.1496, 0.1652, 0.5533], ["O", 0.2582, 0.9236, 0.6231], ["O", 0.5116, 0.0495, 0.7567], ["O", 0.9525, 0.8172, 0.9685], ["Al", 0.2494, 0.3056, 0.6645], ["O", 0.4506, 0.3194, 0.7655], ["Al", 0.869, 0.1584, 0.7799], ["O", 0.3629, 0.8663, 0.9748], ["O", 0.9671, 0.4756, 0.754], ["O", 0.2273, 0.905, 0.895], ["Si", 0.6907, 0.7945, 0.8072], ["O", 0.8442, 0.0726, 0.7321], ["O", 0.1036, 0.6412, 0.9871], ["O", 0.2406, 0.9708, 0.7151], ["O", 0.2504, 0.3122, 0.8101], ["Al", 0.0233, 0.1931, 0.6512], ["Al", 0.6084, 0.5617, 0.7137], ["O", 0.1951, 0.6501, 0.8703], ["Al", 0.0991, 0.3198, 0.5651], ["O", 0.4365, 0.7405, 0.8848], ["O", 0.8067, 0.2446, 0.471], ["O", 0.3601, 0.2462, 0.6965], ["O", 0.7274, 0.0989, 0.8898], ["Al", 0.3069, 0.5194, 0.6046], ["Al", 0.7189, 0.4304, 0.9071], ["O", 0.9744, 0.3882, 0.5359], ["Al", 0.9323, 0.4041, 0.8615], ["O", 0.2411, 0.9717, 0.5283], ["Si", 0.5708, 0.4194, 0.6257], ["O", 0.3719, 0.3715, 0.4435], ["Al", 0.4147, 0.1644, 0.7877], ["Al", 0.4994, 0.3029, 0.7106], ["O", 0.8372, 0.4105, 0.8181], ["O", 0.6843, 0.4779, 0.9579], ["Al", 0.9148, 0.5394, 0.5181], ["Al", 0.6861, 0.8014, 0.653], ["O", 0.0713, 0.789, 0.6342], ["O", 0.8739, 0.872, 0.4461], ["O", 0.7016, 0.5899, 0.8883], ["Al", 0.6557, 0.9488, 0.894], ["Si", 0.8331, 0.4331, 0.7674], ["Al", 0.6505, 0.2024, 0.8559], ["Al", 0.1539, 0.0903, 0.5019], ["O", 0.3391, 0.7938, 0.7771], ["O", 0.4846, 0.5346, 0.6027], ["O", 0.8937, 0.6836, 0.5388], ["O", 0.0286, 0.0328, 0.4755], ["O", 0.72, 0.9035, 0.7719], ["Al", 0.0689, 0.4606, 0.7129], ["O", 0.8256, 0.29, 0.7482], ["O", 0.6542, 0.6723, 0.6808], ["Al", 0.6197, 0.0259, 0.7994], ["Al", 0.9051, 0.8904, 0.9242], ["O", 0.712, 0.4973, 0.7488], ["O", 0.8499, 0.2303, 0.6584], ["O", 0.6217, 0.1189, 0.4442], ["Al", 0.3567, 0.8766, 0.5043], ["Al", 0.7798, 0.1997, 0.7047], ["O", 0.0081, 0.1495, 0.8025], ["O", 0.7281, 0.7099, 0.4755], ["Al", 0.9555, 0.9085, 0.6195], ["O", 0.0322, 0.578, 0.6788], ["O", 0.6396, 0.6656, 0.5463], ["Al", 0.3237, 0.4255, 0.7793], ["O", 0.5109, 0.9673, 0.9136], ["Al", 0.7654, 0.7761, 0.5302], ["O", 0.845, 0.7973, 0.6401], ["Al", 0.8318, 0.3168, 0.5169], ["Al", 0.8416, 0.6918, 0.8767], ["Al", 0.5605, 0.6433, 0.9123], ["O", 0.17, 0.1478, 0.8675], ["O", 0.5495, 0.7165, 0.9597], ["O", 0.6189, 0.1914, 0.7011], ["O", 0.9985, 0.294, 0.6079], ["O", 0.2252, 0.4874, 0.7377], ["Al", 0.1303, 0.8089, 0.8612], ["O", 0.2919, 0.7676, 0.4729], ["Si", 0.2126, 0.293, 0.8591], ["Al", 0.7695, 0.0453, 0.5638], ["O", 0.4624, 0.306, 0.9625], ["Al", 0.2549, 0.0514, 0.5786], ["O", 0.2825, 0.6793, 0.5991], ["O", 0.203, 0.4925, 0.9416], ["O", 0.5753, 0.8143, 0.6121], ["O", 0.297, 0.4669, 0.6578], ["Al", 0.2557, 0.9215, 0.7666], ["O", 0.7618, 0.4641, 0.5174], ["O", 0.3267, 0.3167, 0.8876], ["O", 0.6273, 0.9034, 0.8387], ["O", 0.5308, 0.5277, 0.4731], ["O", 0.452, 0.0454, 0.6621], ["O", 0.1363, 0.9055, 0.8139], ["O", 0.3725, 0.5539, 0.8128], ["O", 0.2808, 0.073, 0.7911], ["O", 0.4478, 0.5848, 0.7307], ["Al", 0.8117, 0.9142, 0.7254], ["O", 0.0967, 0.3116, 0.6864], ["O", 0.6416, 0.0577, 0.5998], ["O", 0.9857, 0.2072, 0.9534], ["O", 0.4204, 0.0584, 0.5778], ["Al", 0.3555, 0.6091, 0.8663], ["O", 0.734, 0.1434, 0.8093], ["O", 0.8715, 0.3794, 0.9909], ["Al", 0.6557, 0.575, 0.5001], ["Al", 0.8673, 0.1436, 0.9206], ["O", 0.9209, 0.8055, 0.7183], ["O", 0.5181, 0.138, 0.8302], ["Al", 0.5587, 0.0351, 0.7033], ["O", 0.1316, 0.6239, 0.4386], ["O", 0.8934, 0.9499, 0.5716], ["Al", 0.5072, 0.1337, 0.6166], ["Al", 0.1414, 0.0449, 0.9127], ["O", 0.6004, 0.3333, 0.8848], ["O", 0.4515, 0.5228, 0.9016], ["Al", 0.2848, 0.0308, 0.668], ["Al", 0.9635, 0.72, 0.6744], ["O", 0.2226, 0.4107, 0.5793], ["Al", 0.5454, 0.935, 0.5709], ["O", 0.8006, 0.2115, 0.5604]]}, "definitions": "The barrier for holes is the channel's valence edge less the insulator's, and that for electrons is the insulator's conduction edge less the channel's. By our own rule, the glass's valence edge passes over one filled level for every 20 anions, which in oxides usually puts it 0.2 to 0.7 eV under the highest, and with nitrogen can put it further. Its conduction edge passes over up to as many empty levels that are spread over fewer than ten atoms.", "run_times": ["r²SCAN and HSE06 on the channel's crystal in our DFT code (8 atoms): 26 s on 16 vCPUs (Intel Xeon).", "melt, quench and vibrations of the glass with PET-MAD, 6 runs (125 atoms): 2,697 to 4,099 s each on 4 vCPUs (AMD EPYC).", "r²SCAN relaxation of the glass in our DFT code, 6 runs (125 atoms): 99 to 333 s each on 16 vCPUs (AMD EPYC, Intel Xeon).", "levels of the glass in our DFT code, once with HSE06 and twice with dielectric-dependent PBE0, 6 runs (125 atoms): 133 to 356 s each on 16 vCPUs (AMD EPYC, Intel Xeon).", "melt and quench of the insulator on the channel with PET-MAD, 10 runs (239 atoms): 725 to 1,711 s each on 16 vCPUs (AMD EPYC, Intel Xeon).", "r²SCAN relaxation of the stack in our DFT code, 10 runs (239 atoms): 59 to 265 s each on 16 vCPUs (AMD EPYC, Intel Xeon)."]}